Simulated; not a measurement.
{"formula": "Ca3BiP", "space_group": "R-3c", "property": "orbital make-up of the electronic states", "method": {"name": "r²SCAN+rVV10, with Löwdin's projections of the states", "program": "our DFT code", "known_error": "In our tests on 61 crystals, our DFT code and VASP agreed within 0.05 eV on a centre and 1 point on a share nine times in ten, but another choice of orbitals often changes a share by 10 to 60% of itself, and typically moves a centre by 0.1 eV, or by 0.3 for an early metal's d and 0.7 for a metal's p."}, "notes": ["Our DFT code projects the states on free atoms' orbitals, made orthogonal by Löwdin's method, and our own script averages over energy, so counts and shares are approximate.", "A shell's centre is the mean energy of the middle 80% of its filled states, over all its element's atoms, and its marks are the means around their 10% and 90% points. Its count includes its share of the bonds, so a formally empty shell has one too.", "Energies are from the valence-band top, and states are counted down to −17 eV. A shell may have gaps between its marks, so its centre is a mean and needn't be a level. Weight in a distant band can pull a mark far out, and the centre too.", "The shares of the highest filled and the lowest empty state are means over any states that are degenerate with them. Those within 0.3 eV can differ, since a flatter band nearby can outweigh that state.", "The rest of the states lies in shells that aren't named, such as most elements' outer s, or in no orbital, as between the atoms. At the lowest empty state it is so large that the named shells are a poor description. Most metals' empty p shells aren't projected on, so their neighbours' counts and shares take in part of that weight.", "The empty d shell of Ca is projected on for the shares, and not for the counts.", "The d shell of Ca is wide enough to take in part of the neighbours' states, so its weight in the filled states can be too high.", "These states are calculated without spin–orbit coupling, which would split Bi 6p.", "The remaining notes are on the crystal's structure and ground state.", "Without spin–orbit coupling, the gap in r²SCAN+rVV10 of a compound of Pb, Bi or Po can be far wider than the real one, as it is in PbTe and Bi₂Te₃.", "With spin–orbit coupling a gap in r²SCAN+rVV10 is usually too narrow, so it needn't be nearer the real one than the gap without."], "caution": "The crystal's structure or ground state is in some doubt; see the notes after the results.", "structure": {"cell": {"a": 7.702, "c": 18.122}, "sites": [["Ca", "18e", 0.4183, 0, 0.25], ["Bi", "6a", 0, 0, 0.25], ["P", "6b", 0, 0, 0]], "relaxed_in": "r²SCAN+rVV10", "starting_structure": "a calculated one from the Alexandria database"}, "values": {"filled_shells": {"Bi 6s": {"electrons_per_atom": 1.8, "centre_eV": -9.92, "lower_mark_eV": -10.1, "upper_mark_eV": -9.7}, "Bi 6p": {"electrons_per_atom": 4.9, "centre_eV": -1.3, "lower_mark_eV": -2.6, "upper_mark_eV": -0.7}, "P 3p": {"electrons_per_atom": 5.0, "centre_eV": -1.98, "lower_mark_eV": -2.9, "upper_mark_eV": -0.9}}, "shares_within_0.3_eV_of_the_valence_band_top_percent": {"Bi 6p": 48, "P 3p": 29, "Ca 3d": 21, "the rest": 2}, "shares_within_0.3_eV_of_the_conduction_band_bottom_percent": {"Ca 3d": 62, "Bi 6s": 5, "Bi 6p": 2, "P 3p": 1, "the rest": 31}, "shares_of_the_highest_filled_state_percent": {"Bi 6p": 52, "P 3p": 31, "Ca 3d": 16, "the rest": 1}, "shares_of_the_lowest_empty_state_percent": {"Bi 6s": 23, "Ca 3d": 14, "the rest": 63}}, "ground_state": {"method": "r²SCAN+rVV10", "program": "our DFT code", "energy_above_hull_meV_per_atom": 29, "magnetic_order": "none"}, "notes_on_the_results": {"notes": ["The remaining notes are on the crystal's structure and ground state.", "The crystal lies 29 meV per atom above another structure of this formula, one from OQMD in space group Pnma."]}, "run_times": {"this_property": ["Our DFT code, r²SCAN+rVV10 single point with density of states, 2 runs (10 atoms, 4×4×4 k-mesh, 9×9×9 k-mesh for the density of states): 17 s each on 16 vCPUs (AMD EPYC).", "Of these, the runs added for the analysis of the shells (methods run: r²SCAN+rVV10) used 4.5 vCPU-minutes.", "Of these, the runs added for the analysis of the band edges (methods run: r²SCAN+rVV10) used 4.5 vCPU-minutes.", "A calculation may also rest on runs that weren't added for it."]}}